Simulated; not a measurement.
{"material": "rutile TiO₂ with 2 Al for Ti and 1 O vacancy in 8 formula units, in the lowest arrangement found, as a (100) film at +2% biaxial strain", "wanted": "its permittivity, soft modes and gap, as a capacitor's dielectric", "series": ["rutile TiO₂ with 2 Al for Ti and 1 O vacancy in 8 formula units, in the lowest arrangement found, as a (hkl) film at +2% biaxial strain: the film's plane changes", "rutile TiO₂ with n times 2 Al for Ti and 1 O vacancy, in the lowest arrangement found, as a (100) film at +2% biaxial strain: the share changes", "rutile TiO₂ with 2 Al for Ti and 1 O vacancy in 8 formula units, in the lowest arrangement found, as a (100) film under biaxial strain: the strain changes"], "method": "Plane-wave PAW DFT in VASP 6.6.1 (a patched build, r10), at 0 K and without spin, in a neutral periodic cell, Ti₆Al₂O₁₅. It has a cutoff of 600 eV, mostly the GW potentials, a correction for Pulay stress, and 16 k-points, moved a quarter of a step off Γ. The learned potential PET-MAD relaxed all 16 distinct arrangements of the added and missing atoms, and the film keeps the stress-free cell's. It then searched for distortions from 33 shaken starts, and PBEsol relaxed its lowest minimum. The arrangements had two searches, of which the second and longer favoured symmetric ones, and replaced the first only if PBEsol put it 3 meV per formula unit lower. As the cell repeats, its added Al atoms form endless sheets of sites under 4.7 Å apart. Each functional relaxed the atoms and the lattice itself, and went on downhill wherever a vibration at Γ was unstable, alone or with a strain, whose stiffness was taken from the learned potential. So only distortions with this cell's period were tried. The film is a bulk cell with no surfaces, which can stretch and shear out of its plane. Its strain is counted from the stress-free cell's lattice in the same functional, with the shear that its dopants' order gives it, and is positive in tension. Force constants are by central differences: along all 66 directions in PBEsol, and along the soft and polar ones (10 in r²SCAN+rVV10 and 10 in the LDA) in the others, with PBEsol's between the rest. Optical permittivities and Born charges are by perturbation theory, which VASP doesn't have for meta-GGAs. So each permittivity that is labelled r²SCAN+rVV10 has that functional's structure and forces, but PBEsol's optical part and Born charges on that structure. For fields of 1 MV/cm, the atoms are relaxed at fixed strain under the field's forces on their zero-field Born charges, with the symmetry that the field leaves. Gaps are on a finer mesh through Γ. A hybrid's is for the r²SCAN+rVV10 structure, as PBEsol's gap there plus the hybrid's change from it on a coarse mesh. The dielectric-dependent hybrid is PBE0 with its share of exact exchange set to 1 over PBEsol's mean optical permittivity there.", "definitions": "Permittivities are relative and at fixed strain, for one domain with classical ions at 0 K, and have no part from moving walls, hopping defects or carriers. a, b and c are the conventional axes of the ideal rutile structure, as this cell deforms them. Where it shears them, values along a, b and c are along the three perpendicular directions that lie nearest to them. A mean is a third of the trace. A numerical range is for every force constant being 0.1 eV/Å² stiffer or softer, and a permittivity is given as over a value where a direction that carries a dipole is too flat to resolve. The permittivity between two fields is the change in electric displacement over the change in field, each applied to the relaxed cell. An axis's soft mode is the lowest transverse vibration that gives at least a tenth of the ions' permittivity along it, or else the one that gives most. Where several give about a tenth, a slight change in the forces can change which that is. Even with no strain, a film's plane can split equal vibrations, and so their share. A negative frequency is an imaginary one. A polar distortion is one that allows a polarisation which the ions on their ideal sites wouldn't, and may be only a dopant's off-centring. Shifts are from the nearest ideal sites, less the anions' mean shift. Their polarisation has no part from the electrons, and includes that of the atoms that move around a dopant or vacancy, which isn't ferroelectricity. Space groups hold within 0.012 Å, and coordinations are Hoppe's effective ones. A cell's framework is the bonds of the cations on Ti's sites, up to 1.3 times each one's mean length. The cell counts as its phase while it keeps most of the ideal framework's bonds, gains few others, and keeps roughly its shape, so it may be tilted, distorted, or rebuilt around a dopant.", "known_errors": ["Against measurements, where the first method is judged by marks that were set beforehand. In these checks alone, a cell with any polar distortion counts as having a 1/ε of 0, since none of the measured crystals is ferroelectric.", "1/ε of rutile, anatase, SnO₂ and GeO₂ at room temperature, in r²SCAN+rVV10, PBEsol and the LDA: 7 values are off by a mean 27%, 31% and 21%, or with signs −23%, −31% and −19% (mark 20%). That misses.", "1/ε of rutile, titanates and BaZrO₃ under 50 K, in r²SCAN+rVV10, PBEsol and the LDA: 6 values are off by a mean 32%, 49% and 31%, or with signs −27%, −49% and −2.7% (mark 20%). That misses.", "1/ε between undoped oxides or their axes, in r²SCAN+rVV10, PBEsol and the LDA: 20 changes are off by 23%, 24% and 26% of their mean size (mark 50%); the sign is right in 20, 20 and 20 of 20 (mark 80%). That passes. Scored again afterwards, with each polar cell's own permittivity: 20 changes are off by 24%, 26% and 26% of their mean size; the sign is right in 20, 19 and 20 of 20.", "1/ε with doping or alloying, in rutile, perovskites and MgO, where Al in rutile has only a sign, in r²SCAN+rVV10, PBEsol and the LDA: 7 changes are off by 132%, 122% and 136% of their mean size (mark 50%); the sign is right in 8, 5 and 7 of 10 (mark 80%). That misses. Scored again afterwards, with each polar cell's own permittivity: 7 changes are off by 62%, 72% and 63% of their mean size; the sign is right in 8, 6 and 7 of 10.", "Anatase's soft mode under strain, with no measurement on strained rutile, in r²SCAN+rVV10, PBEsol and the LDA: 3 changes are off by 113%, 121% and 62% of their mean size (mark 50%); the sign is right in 3, 3 and 3 of 3 (mark 100%). That misses.", "SrTiO₃'s permittivity between ±1 MV/cm at room temperature, from a fit that is probably extrapolated, and which of two directions in rutile a field lowers more, in r²SCAN+rVV10, PBEsol and the LDA: 1 value is off by 39%, 54% and 17%, or with signs 39%, 54% and 17% (mark 30%); the sign is right in 1, 1 and 1 of 1 (mark 100%). That misses.", "Undoped oxides' soft modes at room temperature, in r²SCAN+rVV10, PBEsol and the LDA: 11 values are off by a mean 17%, 27% and 15%, or with signs −14%, −27% and −9% (mark 15%). That misses.", "Lattice constants from rutile to RuO₂, IrO₂ and SnO₂, in r²SCAN+rVV10, PBEsol and the LDA: 6 changes are off by 10%, 17% and 16% of their mean size (mark 20%); the sign is right in 6, 6 and 6 of 6 (mark 100%). That passes.", "Undoped oxides' lattice constants at room temperature, in r²SCAN+rVV10, PBEsol and the LDA: 12 values are off by a mean 0.2%, 0.3% and 1.2%, or with signs −0.2%, −0.3% and −1.2% (mark 0.5%). That passes.", "Undoped oxides' optical permittivity, which for the first method is PBEsol's on its structure, in r²SCAN+rVV10, PBEsol and the LDA: 7 values are off by a mean 15%, 16% and 15%, or with signs 15%, 16% and 15% (mark 10%). That misses.", "Undoped oxides' gaps, mostly optical ones, in HSE06, the dielectric-dependent hybrid, r²SCAN+rVV10, PBEsol and the LDA: 18 values are off by a mean 8%, 6%, 29%, 42% and 40%, or with signs −2.6%, 3.0%, −29%, −42% and −40% (mark 10%); 11 changes are off by 38%, 20%, 38%, 48% and 43% of their mean size (mark 50%); the sign is right in 10, 11, 10, 9 and 10 of 11 (mark 80%). That passes.", "Undoped rutile TiO₂ is much too soft here. Its permittivity in r²SCAN+rVV10 is about 270 along a and 440 along c, against a measured 90 and 167 at room temperature, and 115 and 251 at 4 K (Samara and Peercy). So it probably turns polar too readily with strain or dopants. In PBEsol even the stress-free crystal distorts, by its vibration at (½, ½, ¼), which the real one doesn't.", "A ferroelectric cell's permittivity is that of one frozen domain. So a dopant or strain that makes it more polar can lower it here, and yet raise it at room temperature, by bringing the Curie point nearer. No such permittivity has a check against measurements.", "A finer k-mesh moved a soft mode's force constant by up to 0.1 eV/Å² in rutile, anatase and SrTiO₃, which is about 3% of a permittivity of 100, and 30% of one of 1,000. Equivalent axes can differ by as much. Four cases were repeated whole on finer meshes, which moved their gaps by under 1%.", "In the first 63 repeats in Quantum ESPRESSO, with other potentials, PBEsol's 1/ε differed by a median 3%. Soft crystals differed more: KTaO₃'s permittivity was about 330 here and 2,500 there, and BaO's 109 and 75.", "A doped cell is one arrangement, and not an average over them. So the arrangement, and the cell's shape, can decide the sign of a change, and of a trend with the share.", "The learned potential slightly favours polar forms. Of the first 135 cells that were searched again from another seed, two ended lower, by 1 and 4 meV per formula unit. "], "doubts": ["Some of these results are doubtful; see the notes after them."], "static_permittivity_normal_to_the_film": {"r²SCAN+rVV10": 28.1, "PBEsol": 28.5, "LDA": 29.2}, "static_permittivity_along_a_b_c": {"r²SCAN+rVV10": [28.1, 30.8, 87.6], "PBEsol": [28.5, 31.2, 99.1], "LDA": [29.3, 32.2, 88.9]}, "mean_static_permittivity": {"r²SCAN+rVV10": 48.9, "PBEsol": 52.9, "LDA": 50.1}, "principal_static_permittivities": {"r²SCAN+rVV10": [27.0, 30.6, 88.9], "PBEsol": [26.0, 31.9, 101], "LDA": [28.8, 31.7, 89.9]}, "optical_permittivity_along_a_b_c": {"PBEsol on the r²SCAN+rVV10 structure": [5.46, 5.68, 6.5], "PBEsol": [5.39, 5.61, 6.44], "LDA": [5.51, 5.75, 6.55]}, "normal to the film": {"static_permittivity's_numerical_range": {"r²SCAN+rVV10": [27.8, 28.4], "PBEsol": [28.1, 28.9], "LDA": [28.9, 29.6]}, "permittivity_between_fields_of_±1_MV_per_cm": {"r²SCAN+rVV10": 28.1, "PBEsol": 28.6, "LDA": 29.3}, "polarisation_gained_in_each_field_uC_per_cm2": {"r²SCAN+rVV10": [2.43, 2.37], "PBEsol": [2.47, 2.41], "LDA": [2.56, 2.44]}, "energy_stored_in_each_field_J_per_cm3": {"r²SCAN+rVV10": [1.22, 1.18], "PBEsol": [1.24, 1.2], "LDA": [1.3, 1.21]}}, "soft_mode_along_a_b_c_per_cm": {"r²SCAN+rVV10": [272, 272, 125], "PBEsol": [261, 258, 118], "LDA": [269, 269, 124]}, "its_share_of_the_ions'_permittivity": {"r²SCAN+rVV10": [0.19, 0.28, 0.66], "PBEsol": [0.2, 0.12, 0.73], "LDA": [0.14, 0.2, 0.58]}, "the_cell's_lowest_and_highest_optical_vibration_per_cm": {"PBEsol": [74, 837]}, "gap_eV": {"r²SCAN+rVV10": 2.59, "PBEsol": 2.22, "LDA": 2.18, "HSE06": 3.85, "dielectric-dependent hybrid": 3.82}, "dielectric-dependent_hybrid's_share_of_exact_exchange": 0.17, "space_group": {"r²SCAN+rVV10": "P1, whose arrangement is itself polar", "PBEsol": "P1, whose arrangement is itself polar", "LDA": "P1, whose arrangement is itself polar"}, "a_b_c_A": {"r²SCAN+rVV10": [4.431, 4.625, 3.013], "PBEsol": [4.446, 4.64, 3.007], "LDA": [4.398, 4.594, 2.986]}, "angles_deg": {"r²SCAN+rVV10": [89.6, 89.6, 88.1], "PBEsol": [89.6, 89.6, 87.9], "LDA": [89.6, 89.6, 88.2]}, "volume_per_formula_unit_A3": {"r²SCAN+rVV10": 30.86, "PBEsol": 30.99, "LDA": 30.15}, "mean_polar_shift_of_Ti_along_a_b_c_A": {"r²SCAN+rVV10": [-0.04, -0.045, 0.058], "PBEsol": [-0.045, -0.051, 0.064], "LDA": [-0.036, -0.041, 0.054]}, "polarisation_of_the_ions'_shifts_by_formal_charges_uC_per_cm2": {"r²SCAN+rVV10": 14.4, "PBEsol": 15.8, "LDA": 13.5}, "as_a_film": {"normal_along_a_b_c": [1.0, -0.02, 0.0], "mean_stress_in_the_plane_GPa": {"r²SCAN+rVV10": 5.8, "PBEsol": 5.5, "LDA": 5.8}, "energy_over_the_stress-free_cell_meV_per_formula_unit": {"r²SCAN+rVV10": 22.6, "PBEsol": 21.1, "LDA": 21.8}}, "what_explains_them_in_r²SCAN+rVV10": {"by_element": {"Al": {"mean_bond_A": 1.885, "shortest_bond_A": 1.791, "coordination": 5.4, "largest_shift_A": 0.3, "mean_PBEsol_born_charge_along_a_b_c_e": [3.4, 3.53, 3.52]}, "Ti": {"mean_bond_A": 1.935, "shortest_bond_A": 1.759, "coordination": 5.3, "largest_shift_A": 0.44, "mean_PBEsol_born_charge_along_a_b_c_e": [5.02, 5.29, 6.3]}, "O": {"largest_shift_A": 0.29, "mean_PBEsol_born_charge_along_a_b_c_e": [-2.46, -2.59, -2.99]}}, "framework's_bonds": {"ideal": 45, "lost": 0, "new": 0}, "cations_on_the_sites_beside_each_anion_vacancy": ["Al Ti Ti"], "valence_edge": {"over_the_mean_potential_at_the_oxygen_cores_eV": 122.65, "elements'_shares": {"O": 0.98}}, "conduction_edge": {"over_the_mean_potential_at_the_oxygen_cores_eV": 125.24, "elements'_shares": {"Ti": 0.9, "O": 0.09}}}, "changes": {"from": "rutile TiO₂ with 2 Al for Ti and 1 O vacancy in 8 formula units, in the lowest arrangement found, as a (100) film at 0% biaxial strain", "1000 over the static permittivity normal to the film": {"r²SCAN+rVV10": 1.5, "PBEsol": 0.8, "LDA": 2.1, "methods_agree_on_the_sign": "yes"}, "1000 over the mean static permittivity": {"r²SCAN+rVV10": -3.3, "PBEsol": -3.2, "LDA": -3.2, "methods_agree_on_the_sign": "yes"}, "the permittivity between fields of ±1 MV/cm normal to the film": {"r²SCAN+rVV10": -1.4, "PBEsol": -0.5, "LDA": -2.1, "methods_agree_on_the_sign": "too close to tell"}, "the gap, in eV": {"r²SCAN+rVV10": 0.02, "PBEsol": 0.05, "LDA": 0.04, "HSE06": 0.05, "dielectric-dependent hybrid": 0.04, "methods_agree_on_the_sign": "too close to tell"}}, "r²SCAN+rVV10_structure": {"cell_A": [[4.5, 4.703, 0.034], [4.361, -4.546, -0.001], [-4.453, -0.101, -6.042]], "fractional_positions": {"Al": "0.3688 0.8666 0.7350; 0.8742 0.3965 0.7929", "Ti": "0.1029 0.6289 0.2642; 0.3238 0.2507 0.5046; 0.5814 0.1023 0.2008; 0.9815 0.9955 0.9918; 0.7341 0.7553 0.5018; 0.4677 0.4946 0.9876", "O": "0.3681 0.1733 0.7392; 0.3741 0.5643 0.7381; 0.0566 0.7457 0.5053; 0.4516 0.7590 0.5066; 0.1388 0.3212 0.2624; 0.1350 0.9386 0.2598; 0.1914 0.5033 0.9964; 0.8867 0.0830 0.7560; 0.8745 0.6772 0.7581; 0.6075 0.2518 0.5127; 0.6193 0.4270 0.2524; 0.2932 0.9836 0.9777; 0.6854 0.9999 0.9878; 0.6348 0.8301 0.2540; 0.8038 0.5015 0.0147"}}, "notes_on_the_results": {"doubts": ["In PBEsol the cell is polar, so its permittivity may be a frozen ferroelectric's, and far from that at room temperature."]}, "run_times": ["a search with the learned potential PET-MAD, 2 runs (23 atoms): 48 to 105 s each on 16 vCPUs (Intel Xeon).", "a search with the learned potential PET-MAD (23 atoms): 110 s on 32 vCPUs (Intel Xeon).", "PBEsol relaxation in VASP, 9 runs (23 atoms): 138 to 295 s each on 16 vCPUs (AMD EPYC, Intel Xeon).", "PBEsol forces on displaced atoms in VASP, 16 runs (23 atoms): 605 to 1,400 s each on 16 vCPUs (AMD EPYC, Intel Xeon).", "r²SCAN+rVV10 relaxation in VASP, 2 runs (23 atoms): 969 to 1,023 s each on 16 vCPUs (AMD EPYC).", "PBEsol permittivity and Born charges by perturbation theory in VASP, 3 runs (23 atoms): 720 to 1,410 s each on 16 vCPUs (AMD EPYC).", "r²SCAN+rVV10 forces on displaced atoms in VASP, 11 runs (23 atoms): 584 to 823 s each on 16 vCPUs (AMD EPYC, Intel Xeon).", "r²SCAN+rVV10 relaxation under constant forces in VASP, 2 runs (23 atoms): 767 to 1,120 s each on 16 vCPUs (AMD EPYC, Intel Xeon).", "r²SCAN+rVV10 levels on a fine mesh in VASP (23 atoms): 450 s on 16 vCPUs (AMD EPYC).", "PBEsol relaxation under constant forces in VASP, 2 runs (23 atoms): 165 to 298 s each on 16 vCPUs (AMD EPYC, Intel Xeon).", "PBEsol levels on a fine mesh in VASP, 3 runs (23 atoms): 190 to 267 s each on 16 vCPUs (AMD EPYC).", "LDA relaxation in VASP, 2 runs (23 atoms): 231 to 294 s each on 16 vCPUs (AMD EPYC, Intel Xeon).", "LDA forces on displaced atoms in VASP, 4 runs (23 atoms): 158 to 824 s each on 16 vCPUs (AMD EPYC).", "LDA permittivity and Born charges by perturbation theory in VASP (23 atoms): 629 s on 16 vCPUs (AMD EPYC).", "LDA relaxation under constant forces in VASP, 2 runs (23 atoms): 188 to 290 s each on 16 vCPUs (AMD EPYC).", "LDA levels on a fine mesh in VASP (23 atoms): 123 s on 16 vCPUs (Intel Xeon).", "HSE06 single point in VASP, 2 runs (23 atoms): 455 to 664 s each on 32 vCPUs (AMD EPYC).", "dielectric-dependent hybrid single point in VASP (23 atoms): 526 s on 32 vCPUs (AMD EPYC)."]}